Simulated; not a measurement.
{"formula": "Mg3BiSb", "space_group": "P3m1", "property": "refractive index and optical absorption", "method": {"name": "r²SCAN+rVV10 by independent particles, moved to HSE06's gap, without excitons, local fields, phonons or spin–orbit coupling", "program": "dft", "known_error": "In our test on PbTe, whose gap spin–orbit coupling nearly closes, this method falsely made it a solar cell of 28% efficiency."}, "notes": ["If p, d or f levels of Bi and Sb form a band edge, spin–orbit coupling mixes them, which can shrink the spread between polarisations.", "The remaining notes are on the crystal's structure and ground state.", "The ground state's two gaps alone don't show whether spin–orbit coupling has inverted the bands.", "Without spin–orbit coupling, the gap in r²SCAN+rVV10 of a compound of Pb, Bi or Po can be far wider than the real one, as it is in PbTe and Bi₂Te₃.", "With spin–orbit coupling a gap in r²SCAN+rVV10 is usually too narrow, unless the bands are inverted, so it needn't be nearer the real one than the gap without."], "caution": "Some of these results are doubtful; see the notes after them.", "values": {"refractive_index_at_long_wavelengths": 3.66, "electronic_permittivity": 13.4, "refractive_index_at_589_nm": 4.63, "refractive_index_at_589_nm_by_polarisation": {"across c": 4.5, "along c": 4.9}, "birefringence_at_long_wavelengths": 0.24, "birefringence_at_589_nm": 0.401, "abbe_number": null, "onset_of_direct_absorption_at_1_per_μm_eV": 1.38, "onset_above_band_gap_eV": 0.95, "onset_of_direct_absorption_at_10_per_μm_eV": 1.73, "direct_absorption_at_589_nm_per_μm": 18, "efficiency_of_an_ideal_solar_cell_0.5_μm_thick_by_direct_absorption_percent": 5.4}, "structure": {"cell": {"a": 4.599, "c": 7.295}, "sites": [["Mg", "1a", 0, 0, 0], ["Mg", "1b", "1/3", "2/3", 0.2624], ["Mg", "1c", "2/3", "1/3", 0.6403], ["Bi", "1a", 0, 0, 0.412], ["Sb", "1b", "1/3", "2/3", 0.8627]], "relaxed_in": "r²SCAN+rVV10", "starting_structure": "a calculated one from the Materials Project"}, "ground_state": {"method": "r²SCAN+rVV10", "program": "dft", "energy_above_hull_meV_per_atom": 6, "magnetic_order": "none"}, "notes_on_the_results": {"notes": ["Spin–orbit coupling takes much of HSE06's gap, so this spectrum, which lacks it, may be far from the real one.", "Every transition is moved down by 0.04 eV, which makes the least direct gap 1.03 eV, as in HSE06. The band gap in HSE06 is 0.43 eV, and without phonons nothing is absorbed between the two.", "The transition across r²SCAN+rVV10's least direct gap, at Γ, is allowed: its Kane energy 2|p|²/m is 4.75 eV, as a mean over polarisations (0.00 across c and 14 along c).", "Direct absorption that is under 1 per μm, but can still matter in a thick piece, begins at the least direct gap of 1.03 eV.", "Some polarisation reaches 1 per μm at 1.16 eV, and at 1.42 eV all of them do, a spread of 0.26 eV. By axis, it is first reached at 1.42 eV across c and 1.16 eV along c.", "Up to 8 eV, the mean ε₂, smoothed, has a peak of 29 at 2.9 eV.", "Light of 589 nm lies above the direct gap, so the index there is the real part of a complex one, which we haven't tested and which can change fast with the wavelength. The mean index rises by 0.6783 from 656 to 486 nm, for an Abbe number of 5.4, which doesn't count, since the crystal absorbs at or near those wavelengths.", "Sunlight (AM1.5G) offers 66.8 mA/cm² above the band gap of 0.43 eV, of which a film 500 nm thick on a mirror, with no reflection at its front, absorbs 36.0 by direct transitions. With only the radiative loss of a perfect absorber with that gap, a film's efficiency would be 5.4%. With so indirect a gap a real film also absorbs with a phonon's help, as silicon does, and could be far more efficient.", "Spin–orbit coupling, which is left out, leaves little or no band gap, and may move the onsets too. A solar cell's efficiency could be far from this one.", "The onsets share the error of HSE06's gap. In our tests on 27 semiconductors to which it gave under 1 eV, HSE06 missed the measured gap by 0.2 eV on average."]}, "run_times": {"this_property": ["HSE06 single point with band energies (5 atoms, 144 k-points, bands at 1 k-point): 29 s on 16 vCPUs (AMD EPYC).", "r²SCAN+rVV10 single point with independent-particle optics, 2 runs (5 atoms, 288 k-points): 13 s (1 k-point for the optics, 9 empty bands) and 78 s (25 empty bands) on 4 vCPUs (AMD EPYC).", "Together these used 14 vCPU-minutes."]}}